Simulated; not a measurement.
{"formula": "ZnAl2GeN4", "space_group": "I-42m", "property": "Seebeck coefficient against doping and temperature", "of": {"carriers": "holes"}, "method": {"name": "Boltzmann equation at a constant relaxation time, on r²SCAN's bands with spin–orbit coupling", "program": "The DFT code and BoltzTraP2 26.3.1"}, "notes": ["BoltzTraP2 interpolated the bands from 215 k-points that symmetry leaves distinct, and misses further points near the edges by about 2 meV.", "Each mass is that of one parabolic band with as many holes and the same conductivity or Seebeck coefficient.", "The values without an axis are for grains of all orientations side by side.", "While one sign of carrier conducts, the coefficient depends on how the relaxation time changes with energy, and not on its length. The second set of values has scattering in proportion to the density of states, which in doped crystals missed measurements by more, nearly always falling short, and sometimes had the wrong sign.", "Doping only moves the Fermi level in the static crystal's bands, which is crude at 10²¹ per cm³. Phonon drag and polarons are left out, and whether the crystal can be so doped or so heated isn't calculated.", "The remaining notes are on the crystal's structure and ground state.", "The gap in r²SCAN is typically 20 to 30% too narrow, by our tests."], "caution": "Some of these results are doubtful; see the notes after them.", "values": {"net_doping_per_cm3": [1e+18, 1e+19, 1e+20, 1e+21], "seebeck_coefficient_microvolt_per_K": {"300 K": [660, 462, 271, 127], "600 K": [788, 590, 394, 213], "900 K": [850, 652, 454, 262]}, "seebeck_coefficient_with_scattering_by_density_of_states_microvolt_per_K": {"300 K": [579, 382, 191, 46], "600 K": [689, 491, 295, 120], "900 K": [762, 564, 366, 181]}, "seebeck_coefficient_by_axis_microvolt_per_K": {"a": {"300 K": [662, 465, 273, 126], "600 K": [787, 589, 393, 211], "900 K": [849, 650, 453, 261]}, "c": {"300 K": [653, 455, 265, 130], "600 K": [791, 593, 397, 218], "900 K": [854, 656, 458, 266]}}, "conductivity_over_relaxation_time_1e18_per_ohm_m_s": {"300 K": [0.023, 0.23, 2.3, 20], "600 K": [0.018, 0.18, 1.8, 17], "900 K": [0.015, 0.15, 1.4, 14]}, "conductivity_over_relaxation_time_by_axis_1e18_per_ohm_m_s": {"a": {"300 K": [0.026, 0.26, 2.5, 22], "600 K": [0.02, 0.2, 2.0, 19], "900 K": [0.016, 0.16, 1.6, 15]}, "c": {"300 K": [0.017, 0.17, 1.7, 14], "600 K": [0.013, 0.13, 1.3, 12], "900 K": [0.011, 0.11, 1.1, 10]}}, "fermi_level_below_the_valence_band_top_eV": {"300 K": [-0.13, -0.07, -0.01, 0.08], "600 K": [-0.33, -0.21, -0.09, 0.04], "900 K": [-0.57, -0.39, -0.21, -0.02]}, "conductivity_mass_in_electron_masses": {"300 K": [1.2, 1.2, 1.2, 1.4], "600 K": [1.6, 1.6, 1.6, 1.7], "900 K": [1.9, 1.9, 1.9, 2.0]}, "seebeck_mass_in_electron_masses": {"300 K": [3.6, 3.6, 3.8, 4.9], "600 K": [4.9, 4.9, 5.0, 5.4], "900 K": [5.3, 5.3, 5.3, 5.4]}, "highest_power_factor_over_relaxation_time_1e10_W_per_m_K2_s": {"300 K": 32, "600 K": 75, "900 K": 95}, "doping_at_that_power_factor_per_cm3": {"300 K": 1e+21, "600 K": 1e+21, "900 K": 1e+21}, "seebeck_coefficient_at_that_power_factor_microvolt_per_K": {"300 K": 127, "600 K": 213, "900 K": 262}, "gap_of_these_bands_eV": 3.37}, "structure": {"cell": {"a": 4.462, "c": 8.725}, "sites": [["Zn", "2a", 0, 0, 0], ["Al", "4d", 0, 0.5, 0.25], ["Ge", "2b", 0, 0, 0.5], ["N", "8i", 0.2334, 0.2334, 0.3693]], "relaxed_in": "r²SCAN", "starting_structure": "a calculated one from the Alexandria database"}, "ground_state": {"method": "r²SCAN", "program": "dft", "energy_above_hull_meV_per_atom": 9, "magnetic_order": "none"}, "notes_on_the_results": {"notes": ["The bands have a gap of 3.37 eV, against a gap of 3.37 eV without spin–orbit coupling.", "Within 0.3 eV of their top, the valence bands have maxima at Γ (one valley, shared by 2 bands), at Γ (one valley, 0.23 eV lower) and at the zone-boundary point k = (0.5, 0.5, 0) (2 valleys, 0.25 eV lower). Here k is in the reciprocal axes of the conventional cell. Valleys with a barrier of under 15 meV between them count as one.", "The highest power factor is sought among the dopings of 10¹⁷ to 10²¹ per cm³ that give the coefficient the carriers' own sign, and leave the Fermi level within 0.5 eV of the gap. At 300, 600 and 900 K it is still rising at one of those limits."], "on_the_method": {"known_error": "In our only tests with gaps over 1 eV in r²SCAN, on three oxides and TiCoSb, whose gaps reach 2.2 eV, it fell short of all 14 measured coefficients, typically by a third."}}, "run_times": {"this_property": ["r²SCAN+SOC single point with band energies, 3 runs (8 atoms, 5×5×5 k-mesh): from 8 s (bands at 50 k-points) to 17 s (bands at 144 k-points) on 16 vCPUs (AMD EPYC), summing to 35 s.", "BoltzTraP2, band interpolation and Boltzmann transport (8 atoms, 12 bands, 215 irreducible k-points): 8 s on 4 vCPUs (AMD EPYC).", "BoltzTraP2, band interpolation and search for valleys (8 atoms, 12 bands, 215 irreducible k-points): 4 s on 4 vCPUs (AMD EPYC).", "Together these used 10 vCPU-minutes."]}}